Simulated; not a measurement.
{"formula": "Sr2Mg5Zn4", "space_group": "C2/m", "property": "relaxed structure and formation energy", "method": {"name": "r²SCAN", "program": "dft", "known_error": "On alloys and other crystals with few anions or none in our tests, it missed measured formation enthalpies by 0.05 eV per atom and volumes by 1.5% on average. Its competing phases and elements may have used any of our builds. Put on one zero, their energies agreed within 0.13 meV per atom in nine of ten, but about one magnetic run in fifty ended in another state."}, "notes": ["The hull is built from a list of measured and predicted phases of these elements, in the same method. Most of those were relaxed by a learned potential and then loosely by DFT, which in a few left the potential's cell as it was.", "The states at the Fermi level are averaged over about 0.1 eV.", "A label such as Mg1 counts that element's sites, in the structure's order.", "The formation energy is relative to fcc Sr (ferromagnetic in r²SCAN, unlike the real metal; the moments lower that metal by about 8 meV per Sr atom), hcp Mg and hcp Zn.", "Our list of phases has no other structure of this formula, so none was compared."], "structure": {"cell": {"a": 13.542, "b": 6.194, "c": 8.6, "beta": 130.29}, "sites": [["Sr", "4i", 0.2857, 0, 0.7293], ["Mg", "2a", 0, 0, 0], ["Mg", "8j", 0.0414, 0.2526, 0.7242], ["Zn", "4i", 0.2243, 0, 0.0497], ["Zn", "4i", 0.3449, 0, 0.4143]], "relaxed_in": "r²SCAN", "before_relaxation": {"source": "a calculated one from the Alexandria database", "space_group": "C2/m", "cell": {"a": 13.198, "b": 6.244, "c": 8.839, "beta": 131.17}, "sites": [["Sr", "4i", 0.2906, 0, 0.7452], ["Mg", "2a", 0, 0, 0], ["Mg", "8j", 0.0298, 0.2523, 0.7089], ["Zn", "4i", 0.227, 0, 0.042], ["Zn", "4i", 0.3128, 0, 0.3948]]}}, "values": {"formation_energy_eV_per_atom": -0.1, "energy_above_hull_meV_per_atom": 65, "cohesive_energy_eV_per_atom": 1.74, "band_gap_eV": 0.0, "states_at_fermi_level_per_eV_per_atom": 0.55, "unenhanced_sommerfeld_coefficient_mJ_per_K2_per_mol_of_atoms": 1.3, "density_g_per_cm3": 3.37, "volume_Å3_per_atom": 25.02, "magnetic_order": "none", "dimensions_of_bonding": 3, "is_polar": false, "nearest_neighbours_Å": {"Zn–Zn": 2.42, "Mg–Zn": 2.71, "Sr–Zn": 3.28}, "neighbours": {"Sr": "6 Zn at 3.28 to 3.68 Å and 10 Mg at 3.63 to 3.96 Å", "Mg1": "2 Zn at 2.78 Å (180° apart), 4 Mg at 3.18 Å and 4 Sr at 3.83 Å [2 more Zn at 3.60 Å]", "Mg2": "4 Zn at 2.71 to 2.92 Å, 4 Mg at 3.07 to 3.25 Å and 4 Sr at 3.63 to 3.96 Å", "Zn1": "1 Zn at 2.42 Å, 5 Mg (2 at 2.73, 1 at 2.78 and 2 at 2.87 Å) and 3 Sr (1 at 3.35 and 2 at 3.68 Å) [2 more Zn at 3.40 Å]", "Zn2": "1 Zn at 2.42 Å, 4 Mg (2 at 2.71 and 2 at 2.92 Å) and 3 Sr (1 at 3.28 and 2 at 3.38 Å)"}, "lowest_mixture_of_other_formulas": [{"formula": "SrMg2Zn2", "space_group": "I4/mmm", "share_of_atoms": 0.844, "formation_energy_eV_per_atom": -0.178, "structure_is_from": "OQMD"}, {"formula": "SrMg9Zn2", "space_group": "I4_1/amd", "share_of_atoms": 0.156, "formation_energy_eV_per_atom": -0.096, "structure_is_from": "Alexandria"}], "energy_above_that_mixture_meV_per_atom": 65}, "notes_on_the_results": {"notes": ["DFT reaches this structure both by itself and after a learned potential has taken the relaxation's first steps. No distortion of lower symmetry was looked for, except any that an order of spins or orbitals brings, so the crystal may be unstable against one.", "No lower state came from starting with parallel spins."]}, "run_times": {"relaxation_and_ground_state": ["The learned potential PET-MAD, first guess at the structure, which DFT may not use (11 atoms): 9 s on 4 vCPUs (Intel Xeon).", "r²SCAN single point, 3 runs (11 atoms): from 14 s (135 k-points, light settings) to 26 s (36 k-points, spin-polarised) on 4 vCPUs (AMD EPYC), summing to 62 s.", "r²SCAN single point, 3 runs (11 atoms): from 11 s (135 k-points, spin-polarised, light settings) to 13 s (320 k-points) on 16 vCPUs (AMD EPYC), summing to 37 s.", "r²SCAN relaxation, 3 runs (11 atoms): from 13 s (144 k-points, 6 steps) to 18 s (320 k-points, 5 steps) on 16 vCPUs (AMD EPYC), summing to 49 s.", "r²SCAN single point with band energies (11 atoms, 180 k-points, bands at 216 k-points): 19 s on 16 vCPUs (AMD EPYC).", "Together these used 33 vCPU-minutes."]}}